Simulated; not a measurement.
{"formula": "La0.375Y0.625VO4", "space_group": "I4_1/amd", "property": "random alloy", "of": {"alloy": "La1-xYxVO4", "x": 0.625}, "method": {"name": "r²SCAN on a special quasirandom cell of 96 atoms, at 0 K and without the entropy of mixing; the gap is HSE06's without spin–orbit coupling, self-consistent on one k-point, plus what a dense mesh adds in the end members, and with degenerate band edges averaged", "program": "The DFT code, and icet 4.0 for the arrangement", "known_error": "In our tests on 35 oxides of early transition metals to which it gave over 4 eV, HSE06's gap was always wider than the measured one, mostly an edge of absorption, by 1.0 eV on average; in 15 alloys, mostly of tetrahedral semiconductors, its bowing was 0.2 eV off on average."}, "notes": ["A point with no name holds a band edge of an end member, and in the alloy may lie on a valley's slope.", "In our tests two codes' mixing energies differed by up to 1.3 meV per atom, which here would be 0.03 eV in the interaction parameter.", "The distances are means over each shared site's 8 nearest atoms.", "Our list of phases has no other structure of this formula, so none was compared.", "Coordinates of k are in the reciprocal axes of the conventional cell."], "caution": "Some of these results are doubtful; see the notes after them.", "values": {"band_gap_eV": 4.51, "band_gap_with_spin_orbit_eV": 4.51, "gap_type": null, "valence_top_at": "Γ", "conduction_bottom_at": "Γ", "gaps_to_the_conduction_edge_at_other_points_eV": {"near k = (0, 0, 0.19)": 4.65}, "bowing_at_this_x_eV": 0.11, "end_members_gaps_in_this_structure_eV": {"LaVO4": 4.58, "YVO4": 4.49}, "mixing_energy_meV_per_atom": 10.3, "interaction_parameter_eV_per_shared_site": 0.263, "formation_energy_eV_per_atom": -3.281, "density_g_per_cm3": 4.4, "volume_Å3_per_atom": 14.01, "volume_above_vegards_law_percent": 0.1, "mean_nearest_neighbour_distances_Å": {"La–O": 2.48, "Y–O": 2.39}}, "structure": {"origin_choice": 2, "cell": {"a": 7.257, "c": 6.384}, "sites": [[{"La": 0.375, "Y": 0.625}, "4a", 0, 0.75, 0.125], ["V", "4b", 0, 0.25, 0.375], ["O", "16h", 0, 0.0687, 0.2044]], "relaxed_in": "r²SCAN", "starting_structure": "one between the relaxed LaVO4 and YVO4, both begun in the structure of LaVO4, which is a calculated one from the Materials Project"}, "ground_state": {"method": "r²SCAN", "program": "dft", "energy_above_hull_meV_per_atom": 10}, "notes_on_the_results": {"notes": ["The direct and indirect gaps are too close to tell which is the smaller.", "The structure is the supercell's average, in LaVO4's symmetry, and the atoms lie up to 0.13 Å from its sites. A learned potential took the relaxation's first steps, and DFT finished it.", "The formation energy is relative to hcp Y (ferromagnetic in r²SCAN, unlike the real metal; the moments lower it by about 40 meV per atom), double hcp La, bcc V and O₂ molecules.", "The LaVO₄ on the hull lies 10 meV per atom below a measured form, which is in space group P2_1/c (COD 2300278)."]}, "run_times": {"this_property": ["r²SCAN single point, 6 runs (12 atoms): from 4 s (6×6×6 k-mesh) to 9 s (4×4×4 k-mesh) on 4 vCPUs (AMD EPYC), summing to 41 s.", "r²SCAN relaxation, 2 runs (12 atoms, 6 steps): 5 s (45 k-points) and 12 s (4×4×4 k-mesh) on 4 vCPUs (AMD EPYC).", "r²SCAN relaxation (96 atoms, 2×2×2 k-mesh, 5 steps): 73 s on 16 vCPUs (AMD EPYC).", "r²SCAN single point with band energies, 7 runs (12 atoms): from 5 s (45 k-points, bands at 22 k-points) to 10 s (4×4×4 k-mesh, bands at 60 k-points) on 4 vCPUs (AMD EPYC), summing to 48 s.", "r²SCAN single point with band energies (96 atoms, 1 k-point, bands at 6 k-points): 32 s on 16 vCPUs (AMD EPYC).", "The learned potential PET-OMat, first guess at the structure, which DFT may not use (12 atoms): 12 s on 4 vCPUs (AMD EPYC).", "The learned potential PET-MAD, relaxations of the shaken end members, with the choice of their supercell (96 atoms): 53 s on 4 vCPUs (Intel Xeon).", "HSE06 single point with band energies, 4 runs (12 atoms, bands at 3 k-points): from 13 s (32 k-points) to 24 s (2×2×2 k-mesh) on 16 vCPUs (AMD EPYC), summing to 76 s.", "icet and the learned potential PET-MAD, search for a special quasirandom structure, and its relaxation to start DFT from (96 atoms): 37 s on 4 vCPUs (Intel Xeon).", "r²SCAN+SOC single point with band energies, 2 runs (12 atoms, 2×2×2 k-mesh, bands at 3 k-points): 8 to 10 s each on 4 vCPUs (AMD EPYC).", "HSE06 single point with unfolded bands (96 atoms, 1 k-point, bands at 3 k-points): 19 min on 16 vCPUs (AMD EPYC).", "Together these used 6.2 vCPU-hours.", "Its runs, timed or not, include those on its pure end members."]}}